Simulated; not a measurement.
{"formula": "Cs3Nd2ScTe6", "space_group": "C2/m", "property": "band gap", "method": {"name": "HSE06, without phonons or spin–orbit coupling, but for the values that name the coupling", "program": "our DFT code", "known_error": "In our tests on six semiconductors with 4f electrons in the core, HSE06's gap was narrower than the measured one, mostly an edge of absorption, by 0.35 eV on average and by up to 0.6."}, "notes": ["HSE06's band edges were sought on its k-mesh, at points where the ground state's bands lie at or near their edges, and where its own levels pointed to a narrower gap. So a place that symmetry doesn't fix is usually taken from those bands, and is only rough.", "Real 4f levels can lie within the gap, and absorb light below it.", "Coordinates of k are in the reciprocal axes of the conventional cell.", "The remaining notes are on the crystal's structure and ground state.", "Nd is calculated as trivalent, with its 4f electrons held in the core, so their moment and levels are left out. Its PAW file is pslibrary's, regenerated with an added f projector that was set by agreement with VASP.", "The ground state's values with spin–orbit coupling are our DFT code's without it, plus the changes that VASP finds in r²SCAN, since our DFT code can't add it with our PAW files that hold 4f electrons in the core."], "caution": "The crystal's structure or ground state is in some doubt; see the notes after the results.", "values": {"band_gap_eV": 1.77, "gap_type": "indirect", "valence_top_at": "Γ", "conduction_bottom_at": "zone-boundary point k = (0, 1, 0)", "least_direct_gap_eV": 2.37, "least_direct_gap_at": "near k = (0.5, 0.35, −0.47)", "band_gap_with_spin_orbit_eV": 1.49, "least_direct_gap_with_spin_orbit_eV": 2.17}, "structure": {"cell": {"a": 7.84, "b": 13.577, "c": 9.228, "beta": 106.48}, "sites": [["Cs", "2a", 0, 0, 0], ["Cs", "4g", 0, 0.3262, 0], ["Nd", "4h", 0, 0.1659, 0.5], ["Sc", "2d", 0, 0.5, 0.5], ["Te", "4i", 0.2498, 0, 0.6942], ["Te", "8j", 0.2209, 0.3424, 0.6906]], "relaxed_in": "r²SCAN+rVV10", "starting_structure": "a calculated one from the Alexandria database"}, "ground_state": {"method": "r²SCAN+rVV10", "program": "our DFT code", "energy_above_hull_meV_per_atom": 13, "band_gap_eV": 1.37, "band_gap_with_spin_orbit_eV": 1.08, "magnetic_order_without_4f_moments": "none"}, "notes_on_the_results": {"notes": ["The gap with spin–orbit coupling is HSE06's, less the 0.28 eV that the coupling takes from the gap in VASP's r²SCAN on this structure. That is only an estimate, and may be too wide, since VASP's band edges weren't searched for. The least direct gap with it is estimated in the same way. The coupling can't be added in our DFT code, since our PAW files with 4f electrons in the core are only scalar-relativistic.", "The remaining notes are on the crystal's structure and ground state.", "The ground state's band edges weren't searched for again with spin–orbit coupling, so its gap with that may be too wide."]}, "run_times": {"this_property": ["Our DFT code, HSE06 single point with band energies (12 atoms, 36 k-points, bands at 5 k-points): 83 s on 32 vCPUs (AMD EPYC)."]}}